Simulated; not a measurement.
{"step": "the O vacancy + H₂ → 2 H on its cations", "site": "a vacancy of O", "place": "5.5 Å into the ZnO from interface 1, ZnO(11-20) under amorphous Al₂O₃", "stack": "amorphous Al₂O₃ on ZnO(11-20)", "series": ["the reactions of one O vacancy (at O71, a vacancy of O) in a stack of amorphous Al₂O₃ on ZnO(11-20), by the reagent", "the step the O vacancy + H₂ → 2 H on its cations, at the O vacancy of ZnO in a stack of amorphous Al₂O₃ on ZnO(11-20), by its depth at interface 1, ZnO(11-20) under amorphous Al₂O₃"], "model": "The clean cell has 253 atoms and is 11.2 × 10.4 Å in the plane. It repeats 13 Å of ZnO and 12 Å of amorphous Al₂O₃, with no vacuum. The periodic stack has 13 Å of ZnO(11-20), at its own lattice, and 12 Å of amorphous Al₂O₃, with two abrupt interfaces and no hydrogen. The glass was melted and quenched between the crystal's faces, with springs to keep the crystal whole, on the learned potential NEP89, and then annealed on the learned potential PET-MAD, while a restraint kept the layers from polarising along the normal. This one was chosen from 8 that r²SCAN relaxed, by their energies, gaps, built-in fields and odd coordinations. r²SCAN aged it by keeping whichever of 210 local disturbances lowered it without ordering the glass further, and relaxed its atoms and its period. One that lowered it by 0.3 eV, at rough settings, wasn't kept. It is one model of many possible local structures. The disorder of so small a cell leaves a built-in field of about 0.7 V/nm in the film, in HSE06, which shifts its levels with depth.", "method": "Plane-wave PAW DFT in our DFT code, with waves that fade out about a cutoff of 510 eV and end at 561, the one k-point (¼, ¼, ¼) and 0.01 eV of Gaussian smearing. A model of springs sketched routes for this step, with its possible partners and the sides from which they meet. A learned potential followed those, and proposed 2 routes. The meta-GGA r²SCAN took a single point at each one's top, and relaxed the ends of each, with all atoms free in a fixed lattice. It ran a climbing-image nudged elastic band of five inner images on 2 of them, and the one with about the lowest top is given, with a preference for the named bonds and for low ends. The screened hybrid HSE06 then relaxed that route's ends and band again. The values in the double range-separated hybrid HISS are single points on HSE06's structures. The values in r²SCAN+rVV10 and the GGA RPBE are single points on r²SCAN's structures. The periodic images of each stage's fitted dipole are removed by this study's own model of layered dielectrics. Every functional's start, top and end were solved with a search for lower electronic states. This is one step at one site of one model, and another mechanism can be lower. The energies have no vibrations, tunnelling or temperature.", "known_errors": "Against 10 measured activation energies of H₂'s reaction with dangling bonds and of the H's loss, with zero-point terms, HSE06 was 0.35 eV off on average (16% of their size). That missed our marks, but beat predicting no change between like cases. The others' mean misses were: HISS 0.36 eV (17%), r²SCAN 0.39 eV (18%). At the Si and Ge of a channel, its barriers counted from H₂ in the gas were on average 0.33 eV too low (21%), and its energies to free an H atom 0.48 eV too high (18%). Some of the measured barriers count from H₂ dissolved in the oxide, which could move that first error by 0.1 eV (6%) either way. Those are all in Si, SiGe, SiC or SiO₂, and no other material's, passivant's or step's energy was checked. In 162 cases drawn at random, a wider search from another seed found a top over 0.1 eV lower in r²SCAN for 11, by up to 1.05 eV (65% of its barrier). In 124 cases, VASP's r²SCAN barrier on the same structures differed by 0.01 eV on average (0.9%). A site alone was relaxed once from the clean stack's structure, with no search for lower forms. ", "conventions": "The reaction energy is the end's less the start's. Each is this route's own local minimum, with the reactants or the products side by side, and their lowest form can lie well under it. Atoms keep their numbers in the clean stack, but for added ones and the site's own H, which follow those, and z runs across the layers. Each near atom is given in one periodic image, so a bond may cross the cell's edge. An IAO charge is an atom's charge in our DFT code's intrinsic atomic orbitals.", "bonds_in_HSE06": {"broken": ["Zn30–Zn48", "Zn38–Zn48", "H254–H255"], "formed": ["Zn30–H255", "Zn33–H254", "Zn38–H254", "Zn48–H255"]}, "barrier_eV": {"HSE06": 0.51, "HISS": 0.54, "r²SCAN": 0.45, "r²SCAN+rVV10": 0.45, "RPBE": 0.58}, "reverse_barrier_eV": {"HSE06": 1.62, "HISS": 1.86, "r²SCAN": 1.51, "r²SCAN+rVV10": 1.49, "RPBE": 1.31}, "reaction_energy_eV": {"HSE06": -1.11, "HISS": -1.32, "r²SCAN": -1.07, "r²SCAN+rVV10": -1.04, "RPBE": -0.73}, "eV over the neutral site alone and H₂ in the gas": {"start": {"HSE06": 1.86, "HISS": 1.83, "r²SCAN": 1.74, "r²SCAN+rVV10": 1.63, "RPBE": 2.36}, "top": {"HSE06": 2.37, "HISS": 2.36, "r²SCAN": 2.19, "r²SCAN+rVV10": 2.08, "RPBE": 2.93}, "end": {"HSE06": 0.75, "HISS": 0.5, "r²SCAN": 0.68, "r²SCAN+rVV10": 0.59, "RPBE": 1.63}}, "agreement_of_the_functionals": {"spread_of_the_barrier": "0.13 eV, or 25% of HSE06's barrier", "all_give_the_reaction_energy_one_sign": true}, "paths": {"HSE06": {"distance_along_it_angstrom": [0.0, 1.03, 2.05, 3.02, 3.76, 4.88, 5.04], "uncorrected_energy_eV": [0.0, 0.17, 0.31, 0.51, -0.56, -1.1, -1.11], "lengths_angstrom": {"Zn30–Zn48": [2.73, 2.69, 2.64, 2.66, 2.87, 3.28, 3.29], "Zn30–H254": [2.71, 2.8, 3.13, 2.84, 2.97, 2.86, 2.91], "Zn30–H255": [2.2, 2.25, 2.44, 2.05, 1.68, 1.64, 1.64], "Zn33–H254": [2.09, 1.89, 1.88, 1.85, 1.7, 1.66, 1.67], "Zn38–Zn48": [2.75, 2.8, 3.03, 3.41, 3.35, 3.36, 3.35], "Zn38–H254": [2.75, 2.38, 2.15, 1.9, 1.71, 1.66, 1.67], "Zn48–H255": [3.07, 2.63, 2.39, 2.02, 1.68, 1.65, 1.65], "H254–H255": [0.76, 0.77, 0.78, 0.94, 1.7, 2.09, 2.12]}}, "r²SCAN": {"distance_along_it_angstrom": [0.0, 0.91, 1.52, 2.18, 2.99, 4.33, 4.98], "uncorrected_energy_eV": [0.0, 0.15, 0.28, 0.33, 0.45, -0.98, -1.07], "lengths_angstrom": {"Zn30–Zn48": [2.66, 2.62, 2.6, 2.57, 2.59, 3.15, 3.26], "Zn30–H254": [2.68, 2.77, 2.97, 3.11, 2.83, 2.96, 2.91], "Zn30–H255": [2.17, 2.21, 2.33, 2.42, 2.04, 1.63, 1.63], "Zn33–H254": [2.07, 1.89, 1.83, 1.91, 1.85, 1.63, 1.66], "Zn38–Zn48": [2.68, 2.77, 2.81, 3.13, 3.4, 3.36, 3.32], "Zn38–H254": [2.7, 2.4, 2.23, 2.12, 1.91, 1.64, 1.65], "Zn48–H255": [2.97, 2.58, 2.45, 2.3, 2.01, 1.63, 1.64], "H254–H255": [0.76, 0.77, 0.77, 0.78, 0.93, 2.01, 2.13]}}}, "hydrogen's_vibrations_in_r²SCAN": {"moving_atoms_with_all_others_held": ["H254", "H255"], "harmonic_modes_per_cm": {"start": [480, 593, 632, 780, 834, 3913], "top": ["314i", 334, 719, 981, 1129, 1770], "end": [386, 521, 554, 1034, 1734, 1940], "H₂ in the gas": [4437]}, "zero_point_energy_to_add_eV": {"barrier": {"H": -0.143, "D": -0.101}, "top_over_H₂_in_the_gas": {"H": 0.03, "D": 0.02}, "reverse_barrier": {"H": -0.077, "D": -0.054}, "reaction_energy": {"H": -0.066, "D": -0.047}}}, "rates": {"about": "Estimates as (kT/h) exp(−barrier/kT), with any zero-point term above, and with no entropy or tunnelling. They are for atoms that already lie as at that end, so the supply of a reactant isn't in them. A barrier under 0.15 eV has none, nor has a path with no top between its ends, or an end that is held or that lies over a dip. The isotope ratio is from the harmonic partition functions of the modes above. An error of 0.1 eV is a factor of 18 at 125 °C, and of 6 at 400 °C.", "forward at 125 °C": {"log10_per_second": {"HSE06": 8.3, "HISS": 7.9, "r²SCAN": 9.0, "r²SCAN+rVV10": 9.0, "RPBE": 7.4}, "spread_in_decades": 1.6, "rate_over_that_with_D_for_every_moving_H": 3.9}, "forward at 400 °C": {"log10_per_second": {"HSE06": 10.4, "HISS": 10.2, "r²SCAN": 10.8, "r²SCAN+rVV10": 10.8, "RPBE": 9.9}, "spread_in_decades": 0.9, "rate_over_that_with_D_for_every_moving_H": 2.5}, "reverse at 125 °C": {"log10_per_second": {"HSE06": -6.6, "HISS": -9.7, "r²SCAN": -5.2, "r²SCAN+rVV10": -5.0, "RPBE": -2.7}, "spread_in_decades": 7.0, "rate_over_that_with_D_for_every_moving_H": 2.2}, "reverse at 400 °C": {"log10_per_second": {"HSE06": 1.6, "HISS": -0.2, "r²SCAN": 2.4, "r²SCAN+rVV10": 2.6, "RPBE": 3.9}, "spread_in_decades": 4.1, "rate_over_that_with_D_for_every_moving_H": 1.7}}, "electrons_in_HSE06": {"gap of ZnO, eV": 2.52, "start": {"iao_charges": {"H254": -0.1, "H255": -0.09, "Zn48": 0.98, "Zn30": 1.15, "Zn38": 1.18, "Zn33": 1.43}, "localised orbitals over the valence edge of ZnO": [{"eV": 1.18, "spin": "both", "filling": 1.0, "largest_shares": {"Zn48": 0.2, "Zn30": 0.13, "Zn38": 0.13, "H255": 0.07}}]}, "top": {"iao_charges": {"H254": -0.36, "H255": -0.21, "Zn48": 1.1, "Zn30": 1.1, "Zn38": 1.45, "Zn33": 1.44}, "localised orbitals over the valence edge of ZnO": [{"eV": 1.98, "spin": "both", "filling": 1.0, "largest_shares": {"Zn48": 0.15, "Zn30": 0.15, "H254": 0.14, "H255": 0.13}}]}, "end": {"iao_charges": {"H254": -0.64, "H255": -0.64, "Zn48": 1.42, "Zn30": 1.41, "Zn38": 1.41, "Zn33": 1.41}, "localised orbitals over the valence edge of ZnO": [{"eV": 0.56, "spin": "both", "filling": 1.0, "largest_shares": {"H255": 0.21, "H254": 0.15, "O77": 0.06, "Zn30": 0.05}}]}}, "ends_in_HSE06": {"start": [{"atom": "H254", "bonds_angstrom": {"H255": 0.756}}, {"atom": "H255", "bonds_angstrom": {"H254": 0.756}}, {"atom": "Zn48", "bonds_angstrom": {"O98": 2.005, "O86": 2.044, "O96": 2.061, "Zn30": 2.735, "Zn38": 2.746}}, {"atom": "Zn30", "bonds_angstrom": {"O77": 2.002, "O70": 2.005, "O95": 2.015, "Zn48": 2.735}, "bond_angles_degrees": [97.4, 98.0, 100.0, 103.9, 107.7, 146.2]}, {"atom": "Zn38", "bonds_angstrom": {"O74": 1.996, "O93": 2.004, "O78": 2.032, "Zn48": 2.746}, "bond_angles_degrees": [97.5, 97.8, 101.5, 104.0, 108.9, 144.5]}, {"atom": "Zn33", "bonds_angstrom": {"O87": 1.908, "O79": 1.938, "O76": 1.939}, "bond_angles_degrees": [115.7, 119.7, 122.9]}], "end": [{"atom": "H254", "bonds_angstrom": {"Zn38": 1.665, "Zn33": 1.67}, "bond_angles_degrees": [144.9]}, {"atom": "H255", "bonds_angstrom": {"Zn30": 1.643, "Zn48": 1.653}, "bond_angles_degrees": [173.5]}, {"atom": "Zn48", "bonds_angstrom": {"H255": 1.653, "O98": 1.941, "O86": 1.974, "O96": 1.991}, "bond_angles_degrees": [90.6, 94.5, 107.1, 108.9, 113.7, 140.8]}, {"atom": "Zn30", "bonds_angstrom": {"H255": 1.643, "O95": 1.931, "O70": 1.969, "O77": 1.986}, "bond_angles_degrees": [89.1, 94.1, 109.3, 110.0, 116.9, 136.9]}, {"atom": "Zn38", "bonds_angstrom": {"H254": 1.665, "O78": 1.963, "O93": 1.97, "O74": 1.979}, "bond_angles_degrees": [96.5, 104.3, 106.0, 109.9, 115.1, 125.3]}, {"atom": "Zn33", "bonds_angstrom": {"H254": 1.67, "O79": 1.96, "O87": 1.971, "O76": 1.978}, "bond_angles_degrees": [91.0, 108.3, 108.6, 112.7, 115.4, 119.8]}]}, "near_atoms_in_HSE06_angstrom": {"start": {"H255": [0.39, -0.62, -1.03], "H254": [0.61, -1.14, -1.52], "Zn48": [-0.99, 0.81, 1.33], "Zn30": [-1.12, 0.93, -1.4], "Zn38": [1.47, 0.9, 0.1], "Zn33": [-0.21, -2.34, -0.03], "O98": [-0.21, 0.17, 3.06], "O78": [2.54, 0.26, -1.5], "O95": [-0.34, 0.31, -3.15], "O79": [-1.21, -2.48, -1.68], "O93": [2.56, 0.18, 1.62], "O87": [-1.12, -2.48, 1.64], "O76": [1.72, -2.5, 0.05], "O74": [1.66, 2.89, 0.05], "Zn34": [-0.22, 3.49, 0.05], "O86": [-2.92, 0.23, 1.62], "O70": [-3.0, 0.26, -1.6], "Zn27": [2.6, -1.74, -1.58], "O96": [-1.13, 2.83, 1.69], "O77": [-1.17, 2.93, -1.58], "Zn43": [2.61, -1.8, 1.65], "Zn22": [1.57, 0.83, -3.13], "Zn19": [-0.3, -1.69, -3.32], "Zn40": [-3.94, 0.84, 0.04], "O89": [1.59, -2.33, -3.21], "Zn44": [2.62, 3.4, 1.68], "Zn42": [-3.0, 3.4, 1.63], "Zn37": [1.73, -4.49, 0.07], "Zn29": [-1.21, -4.47, -1.69], "Zn26": [-3.06, 3.45, -1.62], "Zn47": [-1.16, -4.49, 1.69], "O66": [-0.22, -4.92, -0.01], "Zn24": [-3.98, 0.9, -3.19]}, "top, those over 0.1 Å from the start": {"H255": [0.0, 0.0, 0.0], "H254": [0.74, -0.59, 0.0], "Zn48": [-1.22, 0.9, 1.33], "Zn30": [-1.25, 0.94, -1.33], "Zn38": [1.95, 0.87, 0.06], "Zn33": [-0.11, -2.24, -0.03], "O78": [2.61, 0.21, -1.61], "O95": [-0.34, 0.3, -3.05], "O79": [-1.15, -2.42, -1.62], "O93": [2.64, 0.14, 1.7], "O76": [1.81, -2.59, 0.02], "O74": [1.66, 2.78, 0.04], "O86": [-3.07, 0.2, 1.67], "O70": [-3.11, 0.24, -1.64]}, "end, those over 0.1 Å from the start": {"H255": [-1.21, 0.99, -0.04], "H254": [0.44, -0.32, 0.23], "Zn48": [-1.25, 0.89, 1.61], "Zn30": [-1.33, 0.99, -1.67], "Zn38": [1.73, 0.72, 0.09], "Zn33": [-0.08, -1.89, 0.0], "O78": [2.59, 0.2, -1.6], "O79": [-1.12, -2.35, -1.59], "O93": [2.66, 0.14, 1.72], "O74": [1.61, 2.7, 0.05], "Zn34": [-0.26, 3.39, 0.04], "O86": [-3.09, 0.18, 1.69], "O70": [-3.15, 0.23, -1.68], "Zn29": [-1.15, -4.36, -1.61], "O66": [-0.21, -5.04, -0.01], "Zn24": [-4.05, 0.92, -3.27]}}, "other_routes_in_r²SCAN": ["Its top lies 0.07 eV over the given one's."], "run_times": ["r²SCAN relaxation in our DFT code (253 atoms): 73 s on 16 vCPUs (AMD EPYC).", "r²SCAN single point with a search for lower states in our DFT code, 5 runs (252 to 254 atoms): 106 to 224 s each on 16 vCPUs (AMD EPYC, AMD EPYC 9755).", "sketches of the reaction's routes from a model of springs: 5 s on 2 vCPUs (AMD EPYC).", "searches for saddles and their ends with a learned potential, and not DFT (254 atoms): 44 s on one shared H100.", "r²SCAN single point in our DFT code, 2 runs (254 atoms): 110 to 114 s each on 16 vCPUs (AMD EPYC 9755, Intel Xeon Platinum 8259CL).", "r²SCAN relaxation of a reaction's end in our DFT code, 5 runs (252 to 254 atoms): 56 to 156 s each on 16 vCPUs (AMD EPYC, Intel Xeon).", "r²SCAN elastic band in our DFT code, 2 runs (254 atoms): 862 to 1,664 s each on 16 vCPUs (Intel Xeon).", "HSE06 relaxation in our DFT code (253 atoms): 286 s on 16 vCPUs (AMD EPYC).", "HSE06 single point with a search for lower states in our DFT code (253 atoms): 45 s on one H200.", "HSE06 relaxation of a reaction's end in our DFT code, 3 runs (252 to 254 atoms): 211 to 529 s each on 16 vCPUs (AMD EPYC, Intel Xeon).", "HSE06 elastic band in our DFT code (254 atoms): 2,332 s on 32 vCPUs (Intel Xeon).", "HSE06 single point with a search for lower states in our DFT code, 4 runs (252 to 254 atoms): 686 to 1,617 s each on 32 vCPUs (AMD EPYC, Intel Xeon).", "HISS single point with a search for lower states in our DFT code, 4 runs (252 to 254 atoms): 771 to 2,473 s each on 32 vCPUs (AMD EPYC, Intel Xeon).", "HISS single point with a search for lower states in our DFT code (253 atoms): 56 s on one H200.", "RPBE single point with a search for lower states in our DFT code, 5 runs (252 to 254 atoms): 68 to 200 s each on 16 vCPUs (AMD EPYC, AMD EPYC 9755, Intel Xeon).", "r²SCAN+rVV10 single point with a search for lower states in our DFT code, 5 runs (252 to 254 atoms): 155 to 172 s each on 16 vCPUs (AMD EPYC, Intel Xeon, Intel Xeon 6975P-C).", "r²SCAN displacements of hydrogen in our DFT code, 3 runs (254 atoms): 282 to 348 s each on 16 vCPUs (AMD EPYC)."]}